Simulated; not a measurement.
{"property": "formation energy and charge levels of a defect in a 2D semiconductor or insulator", "host": "monolayer phosphorene (black phosphorus)", "formula": "P", "defect": "a vacancy on a site of P beside a vacancy on a site of P across the layer", "symbol": "v_P–v_P(across)", "series": ["Atoms on a site of P, beside a vacancy on a site of P across the layer, in monolayer phosphorene, with what is put in changing", "Monolayers with a vacancy on the site of an atom beside a vacancy on the site of an atom across the layer, with the host changing"], "method": "Plane-wave PAW DFT in our DFT code, on a free-standing monolayer that repeats only in its plane, with no symmetry and no vibrations. r²SCAN+rVV10 made 86 rough relaxations in a cell of 48 sites at one k-point, from different sites, remade bonds, random moves and net spins, and from the lowest neutral shapes among 120 relaxations in the learned potential PET-MAD and in another. r²SCAN+rVV10 relaxed the lowest few at each charge in the main cell of 144 sites at Γ, and HSE06, which has no dispersion here, relaxed the lowest few of those, and each charge's shape at the next. r²SCAN+rVV10 also tried HSE06's lowest. rev-vdW-DF2 relaxed only r²SCAN+rVV10's lowest, or failing that HSE06's. Each of these three functionals has its own lattice, which is held. Forces were brought under 0.025 eV/Å. The charges from −2 to +2 were tried. The screened hybrid is a single point on HSE06's structure. It is r²SCAN with a share of exact exchange that follows the sheet's calculated screening, from 7% at short range to 100% at long range. Spin–orbit coupling is only in the values that name it, which are single points with any moment along the normal. Each listed charge's lowest state in the main cell was tested by our DFT code's search for lower electronic states. A charged cell is corrected to a lone defect by our own form of the dielectric-slab correction (after Komsa and others, Phys. Rev. X 4, 031044), with r²SCAN+rVV10's static polarisabilities and the far atoms' potentials.", "lab_check_and_known_error": "This kind missed its lab check for levels, sites and ionisation energies, and passed it for the type of doping. The levels were measured by tunnelling in Mo and W dichalcogenides on substrates, while these sheets are free, and are themselves uncertain by 0.1 to 0.35 eV. With spin–orbit shifts added, HSE06's one-electron levels missed 21 measured depths by 0.30 eV on average (14% of the gap, against a mark of 10%), mostly by being shallower, and ordered 87% of clearly different pairs rightly. Its charge transition levels missed 12 by 0.29 eV (15%), the screened hybrid's by 0.27 (14%), and both ordered only 55% rightly. HSE06 had the measured type of doping in 24 of 26 cases, and the site, shape or spin in 10 of 14, some of them measured on thicker crystals, and two hosts' ionisation energies missed by 3% on average. Before doubtful measurements were set aside those were 25 of 29, 10 of 15 and, for three hosts, 6%. No formation energy was checked against a measurement. In r²SCAN+rVV10, and mostly in Mo and W dichalcogenides, a cell about twice as large moved formation energies and levels by 0.02 eV on average (under 1% of the mean energy or gap), though a shallow carrier's can move by 0.2. In that functional VASP repeated 49 formation energies to 0.02 eV on average (0.7% of their mean size), and 99 levels to under 0.01 eV (0.3% of the gap). In 59 cases from across this kind, a search with three times the starts found an HSE06 state that was over 0.1 eV lower (4% of a typical gap) at 10 of 195 charges, by up to 0.85 eV, though at none in a Mo or W dichalcogenide.", "definitions": "A defect counts as named while its guests stay near their sites and no other atom leaves its own by most of a bond. Other defects of the same atoms, such as swaps, weren't searched in full. Charge transition levels are thermodynamic, between the lowest shapes and spins found at each charge, and include the weakly screened energy of charging a sheet in vacuum. Of the band gaps, only the screened hybrid's and G₀W₀'s have that energy too, so a level just beyond another method's edge (a negative depth) can be inside a free sheet's gap. The screened hybrid's depths can be a few tenths of an eV too large, as its gap is mostly wider than G₀W₀'s and lacks spin–orbit coupling. A substrate or a dielectric would narrow the gap, and make donors and acceptors shallower. A carrier spreads over the cell if its mean weight on the outer half of the atoms is over 60% of that on all. A charge that is only such a carrier isn't counted, and a method that doesn't hold a charge has no value for its levels. A defect that is positive at mid-gap acts as a donor, and one that is negative as an acceptor, while a neutral one may still be a deep trap. There two charges are given where a level lies within 0.1 eV, and a neutral defect's spread carrier counts as given up. The screening length is 2π times the in-plane polarisability. One-electron levels are Kohn–Sham eigenvalues above that method's valence band, aligned by the far atoms with no charge correction. They're among the ten bands on either side of the last filled one, less those that spread over the cell. Without spin or spin–orbit coupling each holds two electrons. HSE06's solid reservoirs have r²SCAN+rVV10's cells, which are scaled to its own minimum unless they hold layers, chains or molecules. In a limit that is rich in one of the host's elements, the monolayer sets the other's, and no further compound is considered. A method in which the monolayer is unstable against its elements has no such limits. Heights count from the bent sheet, and nearest atoms are in Å from the defect's middle, with z along the normal. Moments are Hirshfeld's. A small v is a vacancy.", "notes": ["v_P–v_P(across)(-1) bends or strains the whole cell, so its energy depends on the cell's size.", "At the charge +2, r²SCAN+rVV10 didn't hold a further hole at the defect.", "At the charge +1, r²SCAN+rVV10 didn't hold a further hole at the defect.", "In HSE06 the level to the charge -2 lies well inside the conduction band, and isn't listed."], "host_values": {"lattice_constants_Å": {"HSE06": [3.284, 4.583], "r²SCAN+rVV10": [3.288, 4.587], "rev-vdW-DF2": [3.309, 4.541]}, "bonds_in_HSE06_Å": {"P–P": [2.2, 2.23]}, "band_gap_eV": {"HSE06": 1.6, "screened hybrid": 2.15, "r²SCAN+rVV10": 1.03, "rev-vdW-DF2": 0.78, "r²SCAN+rVV10 with spin–orbit coupling": 1.03, "G₀W₀ from r²SCAN, on HSE06's structure": 2.18}, "valence_band_from_the_vacuum_eV": {"HSE06": -5.46, "screened hybrid": -5.76, "r²SCAN+rVV10": -5.2, "rev-vdW-DF2": -5.16, "r²SCAN+rVV10 with spin–orbit coupling": -5.2}, "static_screening_length_in_r²SCAN+rVV10_Å": 32.4}, "formation_energy_when_neutral_eV": {"caution": "Some of these results are doubtful; see the notes after them.", "from black P": {"HSE06": 2.39, "r²SCAN+rVV10": 2.39, "rev-vdW-DF2": 2.1}, "with P from the monolayer itself": {"HSE06": 2.41, "r²SCAN+rVV10": 2.57, "rev-vdW-DF2": 2.3}, "notes_on_the_results": {"caution": ["The defect overlaps its images, so this value depends on the cell's size. In r²SCAN+rVV10 it moves by +0.19 eV from Γ to the zone's boundary."]}}, "energy_to_part_it_into_its_two_neutral_defects_eV": {"HSE06": 1.23, "r²SCAN+rVV10": 1.05, "rev-vdW-DF2": 1.02}, "charge_with_the_Fermi_level_at_mid_gap": {"HSE06": "0", "screened hybrid": "0", "r²SCAN+rVV10": "0", "rev-vdW-DF2": "0"}, "charges_stable_within_the_gap": {"HSE06": [0], "screened hybrid": [0, -1]}, "charge_transition_levels": [{"transition": "(0/-1)", "from_the_vacuum_eV": {"HSE06": -3.69, "screened hybrid": -3.81, "r²SCAN+rVV10": -3.82, "rev-vdW-DF2": -3.85, "r²SCAN+rVV10 with spin–orbit coupling": -3.82}, "above_the_valence_band_eV": {"HSE06": 1.77, "screened hybrid": 1.95, "r²SCAN+rVV10": 1.38, "rev-vdW-DF2": 1.31, "r²SCAN+rVV10 with spin–orbit coupling": 1.38}, "below_the_conduction_band_eV": {"HSE06": -0.17, "screened hybrid": 0.2, "r²SCAN+rVV10": -0.35, "rev-vdW-DF2": -0.53, "r²SCAN+rVV10 with spin–orbit coupling": -0.35}}], "agreement_of_the_methods": "HSE06, r²SCAN+rVV10 and rev-vdW-DF2 agree on the sign of the formation energy from the elements, and span 0.29 eV, or 12% of the largest. HSE06, screened hybrid, r²SCAN+rVV10 and rev-vdW-DF2 agree on its charge at mid-gap. From the vacuum, the 4 functionals' (0/-1) levels span 0.16 eV, or 10% of HSE06's gap.", "states": [{"charge": 0, "method": "HSE06", "net_spin_μB": 0, "structure": "One P lies 0.38 Å inwards and 0.81 Å sideways from a site of P, with 3 P at 2.27 (×2) and 2.30 Å. One P lies 1.31 Å inwards and 0.21 Å sideways from a site of P, with 3 P at 2.25 and 2.27 (×2) Å. From it, that site's other neighbours are 1 P at 3.24 Å. One P lies 0.99 Å from the sheet's middle plane, in a hollow, with 3 P at 2.22 and 2.27 (×2) Å. A site of P is empty, and around it P–P is 2.32 Å, against 3.28 Å in the perfect sheet. A site of P is empty. A site of P is empty. Of the host's atoms, these have drawn together: P–P from 3.28 to 2.32 Å. The sheet bends by 0.5 Å across the cell.", "Bader_charges_e": ["P -0.01", "P -0.06", "P +0.03"], "one_electron_levels_in_the_gap_eV": {"HSE06": [], "r²SCAN+rVV10 with spin–orbit coupling": []}, "nearest_atoms": ["P 0.91 -1.40 -0.28", "P -1.67 0.50 -0.02", "P 0.17 0.09 1.26", "P 0.87 2.18 1.07", "P -2.87 -1.36 -0.52", "P -2.97 1.91 1.16", "P 3.13 -1.95 -0.33", "P 0.34 -2.77 1.48", "P 3.17 2.46 1.12", "P 4.65 -0.32 -0.60", "P 4.67 0.76 1.34", "P -3.16 2.84 -0.88", "P -4.76 -0.16 -0.70", "P 0.29 2.87 -1.00", "P -4.79 0.64 1.36"]}, {"charge": -1, "method": "HSE06", "net_spin_μB": 1, "structure": "One P lies 0.37 Å inwards and 0.83 Å sideways from a site of P, with 3 P at 2.29 Å. One P lies 0.58 Å inwards and 0.69 Å sideways from a site of P, with 3 P at 2.24 (×2) and 2.26 Å. One P lies 0.90 Å from the sheet's middle plane, in a hollow, with 3 P at 2.17, 2.23 and 2.29 Å. A site of P is empty, and around it P–P is 2.80 Å, against 3.28 Å in the perfect sheet. A site of P is empty. A site of P is empty, and around it P–P is 3.47 Å, against 3.28 Å in the perfect sheet. The sheet bends by 0.6 Å across the cell.", "largest_moments_μB": ["P 0.34", "P 0.24", "P 0.06"], "Bader_charges_e": ["P -0.02", "P -0.03", "P -0.01"], "one_electron_levels_in_the_gap_eV": {"HSE06": ["0.83: up, filled", "0.16: down, filled"], "r²SCAN+rVV10 with spin–orbit coupling": ["0.12: filled", "0.69: filled"]}, "charge_correction_eV": 0.61, "nearest_atoms": ["P 0.74 -1.42 -0.33", "P -1.95 0.39 -0.43", "P -0.29 0.11 1.03", "P -3.16 -1.49 -0.76", "P -3.17 1.86 0.75", "P 0.28 2.20 0.96", "P 3.06 2.29 1.28", "P 0.18 -2.71 1.46", "P 2.97 -1.91 -0.31", "P 4.53 -0.31 -0.54", "P -3.38 2.91 -1.22", "P 4.68 0.77 1.40", "P -5.01 -0.30 -1.01", "P 0.00 2.86 -1.12", "P -4.98 0.62 1.00", "P 3.19 2.84 -0.86", "P -3.25 -2.43 1.27"], "next_states_found": [{"higher_by_eV": {"HSE06": 0.53}, "net_spin_μB": 1, "structure": "A site of P is empty, and around it P–P is 2.58 Å, against 3.28 Å in the perfect sheet. A site of P is empty, and around it P–P is 3.04 Å, against 3.28 Å in the perfect sheet. The two sites are 2.24 Å apart. The sheet bends by 0.2 Å across the cell."}]}], "lowest_neutral_shapes_of_the_search": [{"method": "r²SCAN+rVV10, roughly, in the small cell", "above_the_lowest_eV": 0.0, "net_spin_μB": 0, "structure": "One P lies 0.70 Å inwards and 0.78 Å sideways from a site of P, with 3 P at 2.26, 2.28 and 2.31 Å. From it, that site's other neighbours are 1 P at 3.33 Å. One P lies 0.91 Å from the sheet's middle plane, in a hollow, with 3 P at 2.24, 2.28 and 2.31 Å. A site of P is empty, and around it P–P is 2.35 Å, against 3.29 Å in the perfect sheet. A site of P is empty, and around it P–P is 2.30 Å, against 3.29 Å in the perfect sheet. A site of P is empty, and around it P–P is 3.94 Å, against 3.29 Å in the perfect sheet. Of the host's atoms, these have drawn together: P–P from 3.29 to 2.30 Å and P–P from 3.29 to 2.35 Å. The sheet bends by 0.3 Å across the cell."}, {"method": "r²SCAN+rVV10, roughly, in the small cell", "above_the_lowest_eV": 0.92, "net_spin_μB": 0, "structure": "A site of P is empty, and around it P–P is 2.97 Å, against 3.29 Å in the perfect sheet. A site of P is empty, and around it P–P is 2.96 Å, against 3.29 Å in the perfect sheet. The two sites are 2.25 Å apart."}, {"method": "r²SCAN+rVV10, roughly, in the small cell", "above_the_lowest_eV": 1.08, "net_spin_μB": 0, "structure": "One P lies 0.45 Å inwards and 0.92 Å sideways from a site of P, with 3 P at 2.25, 2.30 and 2.34 Å. One P lies 0.47 Å inwards and 0.92 Å sideways from a site of P, with 3 P at 2.25, 2.30 and 2.34 Å. A site of P is empty. A site of P is empty."}, {"method": "r²SCAN+rVV10, roughly, in the small cell", "above_the_lowest_eV": 1.28, "net_spin_μB": 0, "structure": "A site of P is empty, and around it P–P is 3.10 Å, against 3.29 Å in the perfect sheet. A site of P is empty, and around it P–P is 3.45 Å, against 3.29 Å in the perfect sheet. The two sites are 2.25 Å apart. Of the host's atoms, these have drawn together: P–P from 3.51 to 2.22 Å. The sheet bends by 0.2 Å across the cell."}], "run_times": ["r²SCAN+rVV10 single point in our DFT code (48 atoms): 12 s on 4 vCPUs (AMD EPYC).", "r²SCAN+rVV10 rough relaxations of the search, up to eight in turn, in our DFT code, 21 runs (46 atoms): 42 to 723 s each on 4 vCPUs (AMD EPYC, Intel Xeon).", "relaxations with a learned potential, and not DFT (46 atoms): 5 s on one shared H100.", "relaxations with the learned potential PET-MAD, and not DFT (46 atoms): 72 s on 16 vCPUs (Intel Xeon).", "r²SCAN+rVV10 single point in our DFT code, 5 runs (142 to 144 atoms): 32 to 110 s each on 16 vCPUs (AMD EPYC, Intel Xeon 6975P-C).", "r²SCAN+rVV10 relaxation in our DFT code, 15 runs (142 atoms): 94 to 436 s each on 16 vCPUs (AMD EPYC, Intel Xeon).", "HSE06 single point in our DFT code (144 atoms): 13 s on one H200.", "HSE06 relaxation in our DFT code, 7 runs (142 atoms): 242 to 786 s each on 16 vCPUs (AMD EPYC, Intel Xeon).", "HSE06 search for a lower electronic state in our DFT code, 2 runs (142 atoms): 24 to 26 s each on one H200.", "r²SCAN+rVV10 search for a lower electronic state in our DFT code, 4 runs (142 atoms): 135 to 1,335 s each on 16 vCPUs (AMD EPYC, Intel Xeon 6975P-C).", "screened hybrid single point in our DFT code (144 atoms): 35 s on one H200.", "screened hybrid single point with a search for a lower electronic state in our DFT code, 2 runs (142 atoms): 31 to 84 s each on one H200.", "rev-vdW-DF2 single point in our DFT code (144 atoms): 20 s on 16 vCPUs (AMD EPYC).", "rev-vdW-DF2 relaxation with a search for a lower electronic state in our DFT code, 3 runs (142 atoms): 149 to 367 s each on 16 vCPUs (AMD EPYC, Intel Xeon 6975P-C).", "r²SCAN+rVV10 spin–orbit single point in our DFT code (144 atoms): 10 s on one H100.", "r²SCAN+rVV10 spin–orbit single point with a search for a lower electronic state in our DFT code, 2 runs (142 atoms): 16 to 21 s each on one H200.", "HSE06 search for a lower electronic state in our DFT code, 2 runs (142 atoms): 493 to 758 s each on 32 vCPUs (AMD EPYC, Intel Xeon).", "screened hybrid single point with a search for a lower electronic state in our DFT code (142 atoms): 3,101 s on 32 vCPUs (Intel Xeon).", "r²SCAN+rVV10 spin–orbit single point with a search for a lower electronic state in our DFT code (142 atoms): 25 s on one H100."]}